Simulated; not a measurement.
{"formula": "CaSnSiO5", "space_group": "C2/c", "property": "relaxed structure and ground state", "method": {"name": "rVV10", "program": "VASP 6.6.1", "in_general": "The crystal is relaxed with density functional theory in VASP, a plane-wave PAW code, using rVV10, a nonlocal van der Waals functional, with spin. DFT starts from a learned potential's guess (PET-MAD or PET-OMat) where that lies near the starting structure, and from the starting structure too where the guess goes far. A few collinear magnetic orders are tried wherever a moment survives, and the relaxation keeps the starting symmetry unless such an order lowers it. All this is at 0 K, for perfectly ordered crystals, without zero-point energy, spin–orbit coupling or a Hubbard U. VASP gives the energies, forces and stresses, and our own optimiser moves the atoms and the cell, with the stress corrected for the finite cutoff."}, "values": {"volume_Å3_per_atom": 12.62, "density_g_per_cm3": 4.39, "formation_energy_eV_per_atom": -2.651, "band_gap_eV": 3.09, "least_direct_gap_eV": 3.11, "magnetic_order": "none"}, "structure": {"cell": {"a": 6.748, "b": 9.024, "c": 7.224, "beta": 113.32}, "sites": [["Ca", "4e", 0, 0.3385, 0.25], ["Sn", "4a", 0, 0, 0], ["Si", "4e", 0, 0.6812, 0.25], ["O", "4e", 0, 0.0912, 0.25], ["O", "8f", 0.113, 0.2136, 0.6299], ["O", "8f", 0.1722, 0.4337, 0.9156]], "relaxed_in": "rVV10", "starting_structure": "a measured one from the Crystallography Open Database", "before_relaxation": {"space_group": "C2/c", "cell": {"a": 6.668, "b": 8.89, "c": 7.152, "beta": 113.36}, "sites": [["Ca", "4e", 0, 0.3372, 0.25], ["Sn", "4a", 0, 0, 0], ["Si", "4e", 0, 0.6815, 0.25], ["O", "4e", 0, 0.087, 0.25], ["O", "8f", 0.112, 0.2116, 0.63], ["O", "8f", 0.176, 0.4321, 0.9147]]}}, "measured": ["Measured at an unlisted temperature: a = 6.668 Å, b = 8.890 Å, c = 7.152 Å and β = 113.36° (Rath et al., American Mineralogist 88, 293, 2003; COD 9002892). The relaxed volume is 3.8% larger. In the measured cell, the relaxed fractional coordinates put every atom within 0.04 Å of its measured place."], "notes_on_the_results": {"notes": ["Relaxed CaSnSiO₅: space group C2/c, 16 atoms in the primitive cell, 12.62 Å³ per atom, 4.39 g/cm³", "Neighbours: Ca has 9 O (5 at 2.23 to 2.45, 2 at 2.78 and 2 at 3.19 Å) and 1 Si at 3.09 Å [4 more O at 3.80 to 3.90 Å]. Sn has 6 O (2 at 1.98, 2 at 2.13 and 2 at 2.15 Å) [SnO₆ octahedron, angles 84 to 96°]. Si has 4 O at 1.66 Å [SiO₄ tetrahedron, angles 103 to 113°]. O1 has 2 Sn at 1.98 Å (131° apart) and 1 Ca at 2.23 Å. O2 has 1 Si at 1.66 Å, 1 Sn at 2.15 Å (Si–O–Sn 126°) and 2 Ca at 2.45 and 2.78 Å. O3 has 1 Si at 1.66 Å, 1 Sn at 2.13 Å (Si–O–Sn 137°) and 2 Ca at 2.43 and 3.19 Å. The shortest Sn–Si distance is 3.40 Å, Ca–Sn 3.46 Å and Sn–Sn 3.61 Å.", "Formation energy: −2.651 eV per atom, from fcc Ca (space group Fm-3m), grey Sn (space group Fd-3m), Si (space group Fd-3m) and O₂ molecules.", "Magnetism: no moments survive from a start with parallel spins.", "Band gap (rVV10): 3.09 eV, indirect, from the zone-boundary point k = (0.5, 0.5, 0) to Γ. The least direct gap is 3.11 eV, at Γ. Here k is in the reciprocal axes of the conventional cell."]}, "run_times": {"this_calculation": ["VASP, rVV10 single point, 2 runs (16 atoms): 49 s (24 k-points, spin-polarised, light settings) and 1.7 min (96 k-points) on 32 vCPUs.", "The learned potential PET-OMat, finite-difference Hessian to precondition DFT's relaxation (16 atoms): 13 s on 4 vCPUs (AMD EPYC).", "VASP, rVV10 relaxation (16 atoms, 24 k-points, 3 steps): 1.8 min on 32 vCPUs (AMD EPYC).", "VASP, rVV10 single point with band energies (16 atoms, 48 k-points, bands at 159 k-points): 4.5 min on 32 vCPUs (AMD EPYC).", "Together these used 4.7 vCPU-hours."]}}